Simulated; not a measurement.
{"formula": "C3H4BrN3O3Pb", "space_group": "Pna2_1", "property": "spin–orbit splittings at the band edges", "method": {"name": "r²SCAN with spin–orbit coupling", "program": "dft", "known_error": "In our tests on 11 semiconductors with no atom heavier than tellurium, r²SCAN's split-off energies were typically 5% under the measured ones (in Carrier and Wei, arXiv:cond-mat/0403409), while its gaps are usually too narrow, and its spin splittings have had only one test against measurement (Sakano et al., arXiv:1205.3005)."}, "notes": ["The bands, and so the gap, were made self-consistent with spin–orbit coupling, with no atom moved.", "Coordinates of k are in the reciprocal axes of the conventional cell.", "The remaining notes are on the crystal's structure and ground state.", "The gap in r²SCAN+rVV10 is typically 20 to 30% too narrow, by our tests."], "values": {"r²SCAN_gap_without_the_coupling_eV": 3.44, "r²SCAN_gap_with_the_coupling_eV": 3.38, "valence_top_at": "near k = (0, 0, 0.46)", "conduction_bottom_at": "zone-boundary point k = (0, 0.5, 0.5)", "valence_spin_splitting_meV": 0, "conduction_spin_splitting_meV": 0, "conduction_spin_splitting_coefficient_α_eV_Å": "under 0.05"}, "structure": {"cell": {"a": 8.482, "b": 14.982, "c": 5.764}, "sites": [["Pb", "4a", 0.1961, 0.0788, 0], ["C", "4a", 0.0163, 0.2842, 0.0994], ["C", "4a", 0.0476, 0.7454, 0.3719], ["C", "4a", 0.098, 0.824, 0.0791], ["O", "4a", 0.0414, 0.6458, 0.6836], ["O", "4a", 0.0763, 0.4605, 0.5234], ["O", "4a", 0.1198, 0.2351, 0.1909], ["N", "4a", 0.0047, 0.8213, 0.263], ["N", "4a", 0.1609, 0.7014, 0.2633], ["N", "4a", 0.1924, 0.7527, 0.0785], ["H", "4a", 0.0438, 0.4177, 0.4036], ["H", "4a", -0.0213, 0.489, 0.5698], ["H", "4a", 0.1, 0.8744, 0.945], ["H", "4a", 0.2241, 0.2374, 0.4539], ["Br", "4a", 0.1771, -0.0114, 0.5446]], "relaxed_in": "r²SCAN+rVV10", "starting_structure": "a measured one from the Crystallography Open Database"}, "ground_state": {"method": "r²SCAN+rVV10", "program": "dft", "energy_above_hull_meV_per_atom": 138, "magnetic_order": "none"}, "notes_on_the_results": {"notes": ["Without the coupling, neither edge is a threefold level that lies clear of the other bands, so no split-off energy is given.", "Spins at the valence edge: the band's two branches lie within 1 meV of each other. The edge lies 0.045 Å⁻¹ from the zone-boundary point k = (0, 0, 0.5), where time reversal makes them meet, and 4.9 meV higher than the band there. That is more than the splitting, so the edge has been moved by something else, and no linear coefficient describes it.", "Spins at the conduction edge: the band's two branches lie within 1 meV of each other. Near the zone-boundary point k = (0, 0.5, 0.5) they have no splitting that is linear in k, or one with a coefficient under 0.05 eV Å."]}, "run_times": {"this_property": ["r²SCAN single point (60 atoms, 12 k-points): 31 s on 4 vCPUs (AMD EPYC).", "r²SCAN single point (60 atoms, 60 k-points): 28 s on 16 vCPUs (AMD EPYC).", "r²SCAN single point with band energies, 2 runs (60 atoms, 12 k-points): 36 s (bands at 28 k-points) and 55 s (bands at 82 k-points) on 16 vCPUs.", "r²SCAN+SOC single point with band energies (60 atoms, 12 k-points, with a search for the band edges over many further k-points): 4.2 min on 16 vCPUs (AMD EPYC).", "Together these used 1.7 vCPU-hours."]}}